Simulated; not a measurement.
{"formula": "Na3Bi2ScTe6", "space_group": "C2/m", "property": "effective masses", "method": {"name": "r²SCAN+rVV10 without spin–orbit coupling or phonons, as the bare bands' conductivity masses, averaged over each edge's carriers at 300 K", "program": "The DFT code and BoltzTraP2 26.3.1", "known_error": "Without spin–orbit coupling, masses in compounds of Tl, Pb, Bi, Po or At can be far off, and in our tests on two lead chalcogenides were about four times the measured ones or more."}, "notes": ["A carrier's mass is the harmonic mean over directions.", "The distance to the next band is the least at one k-point, among the states within 0.1 eV of the edge.", "Spin–orbit coupling on its heavy atoms can change the masses markedly.", "Coordinates of k are in the reciprocal axes of the conventional cell.", "The remaining notes are on the crystal's structure and ground state.", "Without spin–orbit coupling, the gap in r²SCAN+rVV10 of a compound of Pb, Bi or Po can be far wider than the real one, as it is in PbTe and Bi₂Te₃.", "With spin–orbit coupling a gap in r²SCAN+rVV10 is usually too narrow, so it needn't be nearer the real one than the gap without."], "caution": "Some of these results are doubtful; see the notes after them.", "values": {"electron_mass_mₑ": 0.82, "electron_masses_by_direction_mₑ": {"along b": 0.53, "at 2° from a": 0.63, "at 2° from the normal to the ab plane": 5.8}, "electron_density_of_states_mass_mₑ": 3.1, "effective_density_of_conduction_states_at_300_K_per_cm3": 1.3e+20, "conduction_bottom_at": "near k = (0.16, 0.51, −0.16)", "distance_to_the_next_conduction_band_eV": 0.07, "hole_mass_mₑ": 0.43, "hole_masses_by_direction_mₑ": {"at 5° from a": 0.2, "along b": 0.79, "at 5° from the normal to the ab plane": 1.1}, "hole_density_of_states_mass_mₑ": 0.81, "effective_density_of_valence_states_at_300_K_per_cm3": 1.8e+19, "valence_top_at": "zone-boundary point k = (0, 1, 0)", "distance_to_the_next_valence_band_eV": 0.26}, "structure": {"cell": {"a": 7.608, "b": 13.184, "c": 7.854, "beta": 108.87}, "sites": [["Na", "2a", 0, 0, 0], ["Na", "4g", 0, 0.3228, 0], ["Bi", "4h", 0, 0.1649, 0.5], ["Sc", "2d", 0, 0.5, 0.5], ["Te", "4i", 0.2619, 0, 0.7353], ["Te", "8j", 0.2355, 0.3414, 0.732]], "relaxed_in": "r²SCAN+rVV10", "starting_structure": "a calculated one from the Alexandria database"}, "ground_state": {"method": "r²SCAN+rVV10", "program": "dft", "energy_above_hull_meV_per_atom": 6, "magnetic_order": "none"}, "notes_on_the_results": {"notes": ["HSE06 puts the conduction bottom near k = (0, 0, 0.33), so the electrons' masses may differ from these.", "A check of the slopes at some points suggests that the interpolation makes the electrons about 7% too light."]}, "run_times": {"this_property": ["r²SCAN+rVV10 single point with band energies, 6 runs (12 atoms, 3×3×3 k-mesh): from 11 s (bands at 53 k-points) to 31 s (bands at 277 k-points) on 16 vCPUs (Intel Xeon), summing to 2.4 min.", "r²SCAN+rVV10 single point with band energies (12 atoms, 3×3×3 k-mesh, bands at 1 k-point): 10 s on 4 vCPUs (AMD EPYC).", "BoltzTraP2, band interpolation and Boltzmann transport (12 atoms, 7 bands, 762 irreducible k-points): 35 s on 4 vCPUs (AMD EPYC).", "Together these used 41 vCPU-minutes."]}}